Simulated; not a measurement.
{"formula": "RbLiTlCl3", "space_group": "P2_1/m", "property": "orbital make-up of the electronic states", "method": {"name": "r²SCAN+rVV10, with Löwdin's projections of the states", "program": "our DFT code", "known_error": "In our tests on 61 crystals, our DFT code and VASP agreed within 0.05 eV on a centre and 1 point on a share nine times in ten, but another choice of orbitals often changes a share by 10 to 60% of itself, and typically moves a centre by 0.1 eV, or by 0.3 for an early metal's d and 0.7 for a metal's p."}, "notes": ["Our DFT code projects the states on free atoms' orbitals, made orthogonal by Löwdin's method, and our own script averages over energy, so counts and shares are approximate.", "A shell's centre is the mean energy of the middle 80% of its filled states, over all its element's atoms, and its marks are the means around their 10% and 90% points. Its count includes its share of the bonds, so a formally empty shell has one too.", "Energies are from the valence-band top, and states are counted down to −17 eV. A shell may have gaps between its marks, so its centre is a mean and needn't be a level. Weight in a distant band can pull a mark far out, and the centre too.", "The shares of the highest filled and the lowest empty state are means over any states that are degenerate with them. Those within 0.3 eV can differ, since a flatter band nearby can outweigh that state.", "The rest of the states lies in shells that aren't named, such as most elements' outer s, or in no orbital, as between the atoms. Most metals' empty p shells aren't projected on, so their neighbours' counts and shares take in part of that weight.", "These states are calculated without spin–orbit coupling, which would split Rb 4p and Tl 6p.", "The remaining notes are on the crystal's structure and ground state.", "Without spin–orbit coupling, the gap in r²SCAN+rVV10 of a halide of Tl or Pb is typically about 10% too narrow.", "With spin–orbit coupling a gap in r²SCAN+rVV10 is usually too narrow, so it needn't be nearer the real one than the gap without."], "values": {"filled_shells": {"Rb 4p": {"electrons_per_atom": 6.0, "centre_eV": -9.2, "lower_mark_eV": -9.3, "upper_mark_eV": -9.1}, "Tl 6s": {"electrons_per_atom": 1.9, "centre_eV": -2.9, "lower_mark_eV": -4.2, "upper_mark_eV": -0.2}, "Tl 6p": {"electrons_per_atom": 0.8, "centre_eV": null, "lower_mark_eV": null, "upper_mark_eV": -0.8}, "Cl 3p": {"electrons_per_atom": 5.7, "centre_eV": -1.72, "lower_mark_eV": -2.9, "upper_mark_eV": -0.8}}, "shares_within_0.3_eV_of_the_valence_band_top_percent": {"Cl 3p": 63, "Tl 6s": 31, "Tl 6p": 4, "the rest": 1}, "shares_within_0.3_eV_of_the_conduction_band_bottom_percent": {"Tl 6p": 77, "Cl 3p": 9, "Tl 6s": 1, "the rest": 13}, "shares_of_the_highest_filled_state_percent": {"Cl 3p": 65, "Tl 6s": 29, "Tl 6p": 4, "the rest": 1}, "shares_of_the_lowest_empty_state_percent": {"Tl 6p": 74, "Cl 3p": 4, "Tl 6s": 1, "the rest": 21}}, "structure": {"cell": {"a": 9.321, "b": 4.16, "c": 9.667, "beta": 94.65}, "sites": [["Rb", "2e", 0.1877, 0.25, 0.147], ["Li", "2e", 0.591, 0.25, 0.0933], ["Tl", "2e", 0.1891, 0.25, 0.6226], ["Cl", "2e", 0.519, 0.25, 0.8496], ["Cl", "2e", 0.8377, 0.25, 0.1205], ["Cl", "2e", 0.8744, 0.25, 0.6127]], "relaxed_in": "r²SCAN+rVV10", "starting_structure": "a calculated one from the Alexandria database"}, "ground_state": {"method": "r²SCAN+rVV10", "program": "our DFT code", "energy_above_hull_meV_per_atom": 46, "magnetic_order": "none"}, "notes_on_the_results": {"notes": ["Part of Tl 6p lies far down, among the s bands, which pull its lower mark down to −13.8 eV, and can pull its centre too, which comes out at −3.88 eV, so neither is given as a value.", "The highest energy at which Rb 4p holds most of the states is −9.05 eV, and the next band begins 4.65 eV above that."]}, "run_times": {"this_property": ["Our DFT code, r²SCAN+rVV10 single point with density of states (12 atoms, 54 k-points, 468-point k-mesh for the density of states): 36 s on 16 vCPUs (Intel Xeon)."]}}